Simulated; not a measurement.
{"formula": "RbTa3O6(TeO3)2", "space_group": "Pbcm", "property": "electric field gradients and quadrupole couplings", "method": {"name": "r²SCAN", "program": "dft", "known_error": "In our tests on 74 crystals, 83 quadrupole couplings of various elements lay typically 10% from the measured ones, and within 25% four times in five, though small ones can be far off."}, "notes": ["The gradients are for atoms at rest. Vzz is the tensor's principal value of largest size. A coupling is the size of eQVzz/h, for the isotope's tabulated quadrupole moment Q (Stone, IAEA, INDC(NDS)-0833, 2021). A site's number counts its element's sites in the structure's order.", "Spin–orbit coupling is left out, which can move the gradients at and beside Ta and Te. In our tests it moved some heavy elements' by next to nothing, and Bi's in Bi₂Se₃ by over half.", "The remaining notes are on the crystal's structure and ground state.", "In a wide-gap oxide of Ti, V, Nb, Ta, Mo or W, the gap in r²SCAN is typically 0 to 15% below the measured edge of absorption, by our tests."], "caution": "Some of these results are doubtful; see the notes after them.", "values": {"sites": {"Rb": {"Vzz_1e21_V_per_m2": 3.11, "asymmetry": 0.72, "Vzz_axis": "at 52° to its shortest bond (to O)", "isotope": "87Rb", "quadrupole_coupling_size_MHz": 10.1, "highest_NQR_line_MHz": 5.44}, "Ta1": {"Vzz_1e21_V_per_m2": -9.46, "asymmetry": 0.71, "isotope": "181Ta", "quadrupole_coupling_size_MHz": 725, "highest_NQR_line_MHz": 147}, "Ta2": {"Vzz_1e21_V_per_m2": 16.6, "asymmetry": 0.86, "isotope": "181Ta", "quadrupole_coupling_size_MHz": 1270, "highest_NQR_line_MHz": 250}, "Te": {"Vzz_1e21_V_per_m2": -45.6, "asymmetry": 0.09}, "O1": {"Vzz_1e21_V_per_m2": -3.54, "asymmetry": 0.63, "isotope": "17O", "quadrupole_coupling_size_MHz": 2.19, "highest_NQR_line_MHz": 0.616}, "O2": {"Vzz_1e21_V_per_m2": 0.88, "asymmetry": 0.14, "isotope": "17O", "quadrupole_coupling_size_MHz": 0.548, "highest_NQR_line_MHz": 0.164}, "O3": {"Vzz_1e21_V_per_m2": -1.05, "asymmetry": 0.34, "isotope": "17O", "quadrupole_coupling_size_MHz": 0.649, "highest_NQR_line_MHz": 0.191}, "O4": {"Vzz_1e21_V_per_m2": 10.3, "asymmetry": 0.32, "isotope": "17O", "quadrupole_coupling_size_MHz": 6.36, "highest_NQR_line_MHz": 1.87}, "O5": {"Vzz_1e21_V_per_m2": -2.79, "asymmetry": 0.57, "isotope": "17O", "quadrupole_coupling_size_MHz": 1.73, "highest_NQR_line_MHz": 0.491}, "O6": {"Vzz_1e21_V_per_m2": 9.78, "asymmetry": 0.21, "isotope": "17O", "quadrupole_coupling_size_MHz": 6.06, "highest_NQR_line_MHz": 1.8}, "O7": {"Vzz_1e21_V_per_m2": 11.3, "asymmetry": 0.35, "isotope": "17O", "quadrupole_coupling_size_MHz": 6.98, "highest_NQR_line_MHz": 2.05}}}, "structure": {"cell": {"a": 3.949, "b": 15.041, "c": 17.612}, "sites": [["Rb", "4d", 0.2149, 0.0749, 0.25], ["Ta", "4d", 0.2607, 0.7939, 0.25], ["Ta", "8e", 0.2543, 0.6505, 0.0695], ["Te", "8e", 0.3754, 0.0869, 0.5971], ["O", "4c", 0.7054, 0.25, 0], ["O", "4d", 0.2105, 0.3007, 0.25], ["O", "8e", 0.2149, 0.1459, 0.0675], ["O", "8e", 0.2855, 0.5682, 0.5237], ["O", "8e", 0.293, 0.708, 0.1679], ["O", "8e", 0.2958, 0.6042, 0.6737], ["O", "8e", 0.2966, 0.5309, 0.127]], "relaxed_in": "r²SCAN", "starting_structure": "a calculated one from the Materials Project"}, "ground_state": {"method": "r²SCAN", "program": "dft", "energy_above_hull_meV_per_atom": 0, "magnetic_order": "none"}, "notes_on_the_results": {"notes": ["Where the asymmetry is near 1, Vzz's sign and axis say little."]}, "run_times": {"this_property": ["r²SCAN single point with electric field gradients (72 atoms, 60 k-points): 55 s on 16 vCPUs (Intel Xeon)."]}}